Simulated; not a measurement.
{"formula": "Sr2Cu(HSeO3)2(SeO3)2", "space_group": "P-1", "property": "band gap and magnetic moments under pressure", "method": {"name": "r²SCAN, from cells of slightly less and more volume with the shape and atoms relaxed, at 0 K", "program": "dft", "known_error": "In our tests of r²SCAN on nine mostly stiff crystals without moments, the gap's dE/d ln V was on average 1.0 eV from the measured one and its dE/dP 7 meV per GPa, though a soft crystal's error per GPa can be many times that, and those tests say nothing of a magnet's slopes."}, "notes": ["The remaining notes are on the crystal's structure and ground state.", "r²SCAN can choose the wrong magnetic order, or give one to a crystal that really has none."], "caution": "Some of these results are doubtful; see the notes after them.", "values": {"gap_slope_with_pressure_meV_per_GPa": 23.2, "gap_slope_with_log_volume_eV": -0.87, "least_direct_gap_slope_with_log_volume_eV": -0.77, "log_moment_slope_with_log_volume": 0.06, "hydrostatic_bulk_modulus_GPa": 37.5}, "structure": {"cell": {"a": 5.269, "b": 6.997, "c": 9.157, "alpha": 66.76, "beta": 75.6, "gamma": 80.44}, "sites": [["Sr", "2i", 0.1692, 0.1913, 0.5586], ["Cu", "1a", 0, 0, 0], ["H", "2i", 0.3691, 0.5966, 0.2423], ["Se", "2i", 0.1959, 0.5458, 0.778], ["Se", "2i", 0.3997, 0.0352, 0.185], ["O", "2i", 0.1277, 0.5301, 0.6147], ["O", "2i", 0.1323, 0.7952, 0.7549], ["O", "2i", 0.2034, 0.8689, 0.1708], ["O", "2i", 0.3058, 0.1117, 0.8374], ["O", "2i", 0.3361, 0.9625, 0.3877], ["O", "2i", 0.4459, 0.4514, 0.2787]], "relaxed_in": "r²SCAN", "starting_structure": "a calculated one from the Materials Project"}, "ground_state": {"method": "r²SCAN", "program": "dft", "energy_above_hull_meV_per_atom": 0, "band_gap_eV": 1.91, "magnetic_order": "antiferromagnetic"}, "notes_on_the_results": {"notes": ["With 2% less and more volume (steps of 0.02 in ln V), and the shape and atoms relaxed, in the same magnetic order, the pressure changes by +0.80 and −0.70 GPa, which is a bulk modulus of 37.5 GPa. Each 1% of volume changes a by 0.19%, b by 0.41% and c by 0.39%, and the angles too.", "The r²SCAN gap changes by +17 meV when squeezed and by −18 meV when stretched, so dE/d ln V is −0.87 eV and dE/dP is 23.2 meV per GPa.", "The least direct gap changes by +15 meV when squeezed and by −16 meV when stretched, so its dE/d ln V is −0.77 eV and its dE/dP is 20.5 meV per GPa.", "The integral of the spin density's size, which is 0.05 μB per atom, changes by −0.12% when squeezed and by +0.12% when stretched, so d ln m/d ln V is 0.06.", "A slope of under 1 eV in the volume is within the method's error, so even its sign is unsure.", "The remaining notes are on the crystal's structure and ground state.", "Learned potentials relaxed some other structures of this formula and put them higher, and DFT didn't calculate them, so one may still be lower.", "Without a U, the gap in r²SCAN of a compound with moments on an open d shell can be several times too narrow."]}, "run_times": {"this_property": ["r²SCAN relaxation in a fixed cell, 11 runs (42 atoms, 72 k-points, spin-polarised): from 85 s (4 steps) to 3.2 min (8 steps) on 16 vCPUs (AMD EPYC), summing to 26 min.", "r²SCAN single point with band energies, 3 runs (42 atoms, 72 k-points, bands at 38 k-points, spin-polarised): 64 to 81 s each on 16 vCPUs (AMD EPYC), summing to 3.6 min.", "Together these used 8.0 vCPU-hours."]}}